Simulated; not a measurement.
{"formula": "Sc3ZrO", "space_group": "P4/mmm", "property": "electron–phonon coupling and superconductivity", "method": {"name": "An attempt at harmonic phonons and their coupling to the electrons by linear response in r²SCAN, without spin–orbit coupling, and then at the isotropic Eliashberg equations, with an assumed μ* of 0.13, the conventional value (arXiv:cond-mat/9604124), which we take at the phonons' root mean square energy", "program": "dft", "known_error": "In our tests on 39 superconductors it gave 0.3 to 5.5 times the measured transition temperature, and typically 1.3 times, on 20 its λ was typically 1.5 times the value inferred from experiment, and a few metals that hardly superconduct, or don't, got transitions of up to 12 K."}, "notes": ["Spin fluctuations are left out, and if they are strong here they would lower the transition, or remove it.", "The remaining notes are on the crystal's structure and ground state.", "r²SCAN can give a metal moments that are too large, or that the real one lacks, and can choose the wrong order."], "caution": "Some of these results are doubtful; see the notes after them.", "values": {"electron_phonon_coupling_lambda": null, "superconducting_temperature_K": null}, "structure": {"cell": {"a": 4.634, "c": 4.398}, "sites": [["Sc", "1a", 0, 0, 0], ["Sc", "2e", 0, 0.5, 0.5], ["Zr", "1c", 0.5, 0.5, 0], ["O", "1b", 0, 0, 0.5]], "relaxed_in": "r²SCAN", "starting_structure": "a calculated one from the Alexandria database"}, "ground_state": {"method": "r²SCAN", "program": "dft", "energy_above_hull_meV_per_atom": 110, "magnetic_order": "antiferromagnetic"}, "notes_on_the_results": {"notes": ["No value is given. The ground state has moments, which a run in PBEsol didn't keep, and this calculation is of the crystal without them.", "The run's numbers follow all the same. They may be far off.", "The DFT code relaxed the crystal again in r²SCAN, where its volume is 2.2% smaller, its cell's proportions change by 5% and its space group becomes Pm-3m. Linear response gave its harmonic phonons and their coupling to the electrons, on a mesh that stands for a supercell 14 Å wide. The electrons' smearing of 0.4 eV, with which the phonons were calculated, can hide a weak charge-density wave. For the sums over the Fermi surface, the phonons and their coupling were interpolated onto a much denser mesh.", "Coupling: λ = 0.90, with 1.43 states per eV per atom at r²SCAN's Fermi level. The phonons that couple have a logarithmic mean of 16.3 meV and a root mean square of 20.2 meV, so λ⟨ω²⟩ = 368 meV². That product goes inversely as the mass of the atoms that move, so it weighs light atoms most, and compares the strength of scattering only between crystals of like masses. The highest phonon is 42.0 meV.", "Phonons under 16.7 meV give half of λ. By wavevector, the 42% of the zone that couples most strongly gives half. The three lowest of the 15 branches give 42%. By the atoms that move, Sc gives 0.55, Zr gives 0.28 and O gives 0.08.", "Transition: the isotropic Eliashberg equations give 8.8 K with an assumed repulsion of μ* = 0.13 at the phonons' root mean square energy, 10.9 K with 0.10 and 6.9 K with 0.16. McMillan's formula gives 9.2 K, and Allen and Dynes's 9.7 K.", "The anisotropic equations, which let the gap vary over the Fermi surface as it can in a clean crystal, and follow the density of states away from the Fermi level, give 9.1 K. At a quarter of that temperature, the middle 90% of the states at the Fermi level have gaps of 1.33 to 1.61 meV, a spread of 19% of their mean.", "The coupling makes the electrons 1 + λ = 1.90 times as heavy, and with that their heat capacity over the temperature is γ = 31.93 mJ/(mol K²) per formula unit. The bands alone give a plasma energy of E = 3.7 eV and a Fermi speed of v = 0.26 × 10⁶ m/s, in the mean over directions. Without defects, the London penetration depth is then ħc√(1 + λ)/E = 73 nm. Mitrović's fit gives a superconducting gap of Δ = 1.43 meV for the isotropic transition, and so a coherence length of ħv/(πΔ(1 + λ)) = 20.3 nm.", "With an eighth of the points on the mesh for the Fermi surface, λ comes out 2% lower, and the transition 0.4 K lower. The full mesh's density of states is within 3% of the converged one. The phonons' own mesh wasn't refined. The phonons were calculated directly at none of the wavevectors that would double the primitive cell, so an instability there could be missed.", "The remaining notes are on the crystal's structure and ground state.", "The crystal's relaxation began in space group Pm-3m with 5 atoms in the primitive cell, and didn't keep that symmetry.", "Another structure of this formula, one from Alexandria in space group Cm, lies 74 meV per atom below the crystal.", "Against the structure on which the magnetic orders were first compared, the lowest one's relaxation strains the crystal by up to 3.4%."]}, "run_times": {"this_property": ["r²SCAN single point (5 atoms, 96 k-points): 6 s on 4 vCPUs (Intel Xeon).", "r²SCAN relaxation, 2 runs (5 atoms): 17 s (896 k-points, 2 steps) and 18 s (384 k-points, 6 steps) on 4 vCPUs (Intel Xeon).", "r²SCAN DFPT electron–phonon coupling with its ground state, Boltzmann resistivity and Eliashberg equations (5 atoms, 6×6×6 k-mesh, 3×3×3 q-mesh, 18×18×18 fine k- and q-mesh): 11 min on 16 vCPUs (Intel Xeon).", "Together these used 2.9 vCPU-hours."]}}